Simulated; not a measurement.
{"formula": "Hg2P2Se6", "space_group": "C2/c", "property": "self-trapping of a carrier as a small polaron", "of": {"carrier": "electron"}, "method": {"name": "r²SCAN+rVV10 supercell at one k-point, searched from several distortions in PBEsol, with the carrier's self-interaction avoided by taking its energy from an orbital of the distorted, neutral cell and its forces from a run with a twentieth of it, and corrected for the cell's size", "program": "VASP 6.6.1, with our DFT code for the permittivities, and pydefect 0.10.1 for the correction", "known_error": "In 34 cases in oxides and halides, of which only three were free holes, it agreed with measurement on whether a carrier traps itself."}, "notes": ["A starting distortion around a single atom was calculated for Hg and P, and for no other element.", "The values leave out spin–orbit coupling.", "The remaining notes are on the crystal's structure and ground state.", "The gap in r²SCAN+rVV10 is typically 20 to 30% too narrow, by our tests."], "caution": "Some of these results are doubtful; see the notes after them.", "values": {"trapping_energy_eV": 0.0}, "structure": {"cell": {"a": 6.572, "b": 11.445, "c": 13.691, "beta": 98.28}, "sites": [["Hg", "8f", 0.1765, 0.0918, 0.4393], ["P", "8f", 0.206, 0.2339, 0.9168], ["Se", "8f", 0.1188, 0.4186, 0.1227], ["Se", "8f", 0.1279, 0.1996, 0.6124], ["Se", "8f", 0.2142, 0.1096, 0.1583]], "relaxed_in": "r²SCAN+rVV10", "starting_structure": "a measured one from the Crystallography Open Database"}, "ground_state": {"method": "r²SCAN+rVV10", "program": "our DFT code", "energy_above_hull_meV_per_atom": 0, "magnetic_order": "none"}, "notes_on_the_results": {"notes": ["The supercell has 60 atoms, and its images lie 11.4 Å apart. In that cell, at one mean-value k-point, away from Γ, VASP relaxed four starting distortions with PBEsol, and then with r²SCAN+rVV10 the lowest that stayed localised and the likeliest that didn't. In r²SCAN+rVV10, at that k-point, the undistorted cell's lowest empty orbital is 59% on Se, 29% on Hg and 12% on P, counting only what lies within spheres about the atoms, which would miss much of it if it is s-like. The electron's level is the energy of the lowest empty orbital of the distorted, neutral cell.", "A localised electron is only metastable, and costs 0.16 eV more than a free one at the conduction-band bottom. So the trapping energy is given as 0. Its level lies 0.27 eV below that edge, and the distortion costs 0.43 eV.", "36% of its orbital is on one Hg, with 30% in all on three Se nearby. The Hg's 4 bonds to Se, of 2.61 to 2.83 Å, lengthen by between 0.15 and 0.20 Å.", "These energies already include pydefect's correction for the cell's small size, mostly for the ions' polarisation beyond it. It lowers the electron's energy by 0.06 eV and deepens its level by 0.15 eV, but those parts depend on the supercell, and only the totals belong to the crystal. The correction uses a high-frequency permittivity of 5.8 to 9.7 by axis, and a static permittivity taken as 7.7 to 17.9 by axis. In our DFT code's perturbation theory with r²SCAN a polar vibration is too near zero in frequency to fix the permittivity, and that vibration is taken as real and very soft."]}, "run_times": {"this_property": ["Our DFT code, r²SCAN single point (20 atoms, 24 k-points): 17 s on 4 vCPUs (AMD EPYC).", "Our DFT code, r²SCAN single point (20 atoms, 105 k-points): 13 s on 16 vCPUs (AMD EPYC).", "Our DFT code, r²SCAN single point with band energies, 2 runs (20 atoms, 24 k-points): 19 s (bands at 23 k-points) and 27 s (bands at 67 k-points) on 16 vCPUs.", "Our DFT code, r²SCAN single point with band energies, 2 runs (20 atoms, 24 k-points): 19 s (bands at 5 k-points) and 24 s (bands at 8 k-points) on 4 vCPUs (AMD EPYC).", "Our DFT code, r²SCAN DFPT Γ-point phonons, permittivity and Born charges with their ground state (20 atoms, 50 k-points, further k-points of its own for the field's response): 1.8 min on 16 vCPUs (AMD EPYC).", "pydefect, finite-size charge corrections, 4 runs: 3 to 4 s each on 4 vCPUs, summing to 14 s."]}}